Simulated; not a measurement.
{"formula": "Bi2Ru2O7", "space_group": "Fd-3m", "property": "vacancy", "of": {"defect": "O vacancy", "charge": 0}, "method": {"name": "r²SCAN supercell, relaxed in a fixed cell", "program": "dft", "known_error": "In 25 pure metals the vacancy's energy was 0.3 eV from the measured one on average and up to 1.1 eV off, and O's in twelve oxides 0.8 eV and up to 1.9; no alloy or metallic compound was checked, and of magnetic compounds only two oxides, whose O vacancies were 0.3 and 0.9 eV too high."}, "notes": ["An element's sites are numbered in the order in which the structure lists them.", "The values leave out spin–orbit coupling.", "The remaining notes are on the crystal's structure and ground state.", "Without a U, r²SCAN can turn an insulating oxide or halide with moments into a metal.", "The magnetic orders were compared without spin–orbit coupling, which is strong on Ru, and can change which is lowest.", "r²SCAN can give a metal moments that are too large, or that the real one lacks, and can choose the wrong order."], "caution": "The crystal's structure or ground state is in some doubt; see the notes after the results.", "values": {"formation_energy_with_its_atom_put_in_its_element_eV": null, "element_as": null, "change_of_net_moment_muB": null}, "structure": {"origin_choice": 2, "cell": {"a": 10.333}, "sites": [["Bi", "16c", 0, 0, 0], ["Ru", "16d", 0.5, 0.5, 0.5], ["O", "8a", 0.125, 0.125, 0.125], ["O", "48f", 0.4221, 0.125, 0.125]], "relaxed_in": "r²SCAN", "starting_structure": "a calculated one from the Materials Project"}, "ground_state": {"method": "r²SCAN", "program": "dft", "energy_above_hull_meV_per_atom": 8, "magnetic_order": "antiferromagnetic"}, "notes_on_the_results": {"notes": ["Its energy isn't settled. The crystal itself has a lower form, into which the defect lets it relax. With the atom put back, the supercell of 88 atoms relaxes to 3 meV per atom under the crystal, or 0.29 eV in all. There Bi has moved furthest, by 0.23 Å, and to within 0.1 Å the space group is P2_12_12_1. In a metal, so small a gain may come from the sampling of k-points. In a supercell of 88 atoms that repeats every 10.3 Å, the calculation gave 1.54 eV for the vacancy on O1, against O₂ molecules. The vacancy is set against the supercell relaxed without it, which lies 0.29 eV under the undistorted crystal. A lone vacancy's energy in this crystal may be very different, so nothing here counts as a value. A learned potential (PET-OMat) gave DFT its first guess.", "The remaining notes are on the crystal's structure and ground state.", "One compound that might be among its lowest competing phases, Bi₁₅Ru₁₆O₅₅ (from the Materials Project, space group Cm, with 172 atoms in its primitive cell), went uncalculated, so the energy above the hull may be too low.", "In its magnetic order, a distortion shifts atoms by up to 0.01 Å, which is averaged out in the structure that is given."]}, "run_times": {"this_property": ["The learned potential PET-OMat, relaxations of a supercell with a vacancy (87 atoms, 3 defect positions): 89 s on 16 vCPUs (AMD EPYC).", "r²SCAN relaxation in a fixed cell, 4 runs (3×3×3 k-mesh, spin-polarised): from 5.1 min (87 atoms, 9 steps) to 7.3 min (88 atoms, 6 steps) on 16 vCPUs (AMD EPYC), summing to 25 min.", "r²SCAN single point, 3 runs (spin-polarised): from 13 s (22 atoms, 108 k-points) to 2.2 min (87 atoms, 3×3×3 k-mesh) on 16 vCPUs (AMD EPYC), summing to 3.0 min.", "r²SCAN single point, 2 runs (128 k-points, spin-polarised): 9.6 min (88 atoms) and 9.7 min (87 atoms) on 32 vCPUs (AMD EPYC).", "Together these used 18 vCPU-hours.", "Its runs, timed or not, include those on the perfect crystal, but not any shared ones behind its element's energy."]}}